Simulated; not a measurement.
{"fragment": "SiF2CH3", "formula": "SiCH3F2", "face": "NiSi(010)", "about": "Part of a network of reactions for the thermal atomic layer deposition of NiSi on itself. The slab was cut from the crystal at rev-vdW-DF2's lattice (a = 5.156, b = 3.364, c = 5.600 Å), and is 6.7 Å thick, with its lowest 40% of atoms held and Ni and Si outermost. In rev-vdW-DF2 its surface energy is 16% above that of the lowest face that was tried, (111), at chemical potentials midway between those of the film's equilibria with its two neighbouring solids. In rev-vdW-DF2's tests of this slab with Cl, CO and an adatom, a finer k-mesh than the energies' moved an energy of adsorption by up to 0.01 eV (0.9%), a wider cell (where the site was the same) by 0.05 eV (3.9%), and more held layers by 0.03 eV (2.3%), where the percentages are of those energies' mean size. Large adsorbates in the wide cell also shift the top atoms sideways, by up to 0.5 Å, which those tests don't cover. ", "method": "Plane-wave PAW DFT. rev-vdW-DF2 made the structures and vibrations, from starts that learned potentials proposed, and r²SCAN+rVV10, optB88-vdW and RPBE are single points on those structures. optB88-vdW is close kin to rev-vdW-DF2, so their agreement shows little, and RPBE has no dispersion, so it binds large fragments too weakly. A star marks what is adsorbed. Each fragment is alone in its cell on a clean face, where a film that grows is crowded and rough. Energies are electronic, with no zero-point energy unless they say so. The slab is Ni40Si40, with its lowest 32 atoms held, in a cell of 1.16 nm² by 25 Å, with a dipole correction. Its k-mesh is 2×2 shifted for structures and 3×3 shifted for energies, which are extrapolated from a Gaussian smearing of 0.2 eV. Each energy had a search for lower electronic states. rev-vdW-DF2's also tested for a magnet, and the other methods have spin only where it found one. Free molecules and solids were relaxed in rev-vdW-DF2 too, in cells and meshes of their own, and each method has one cutoff for them and the slab. Atoms count as bonded within 1.22 times the sum of their covalent radii plus 0.1 Å, and hollows of different stacking aren't told apart. Wavenumbers are with the slab held still, so by the reduced mass the stretch of a bond to one of its atoms is too low, by up to about half where that atom is much the lighter.", "search": "The learned potential PET-MAD relaxed 112 starts, which were made by docking it at random sites. It then tried 64 changes to the lowest. Another learned potential relaxed 144 more starts. DFT relaxed 5 of the proposed structures.", "known_errors": ["Against 9 binding energies of H, O and small molecules on Ru, Rh and Ir, derived from measurements, the mean absolute error was 0.33 eV (29% of the mean size) in rev-vdW-DF2, 0.49 (43%) in r²SCAN+rVV10, 0.33 (29%) in optB88-vdW and 0.29 (25%) in RPBE. In rev-vdW-DF2, all of them were too strong. RPBE's error is mostly that of NH₃ and two alkanes, which it binds too weakly or not at all. In rev-vdW-DF2, 7 differences between them of over 0.2 eV (0.61 on average) were 25% off, and 100% had the right sign. So rev-vdW-DF2 missed our pass mark (0.2 eV and 25%, with differences under 50% off and 85% right in sign). Trends between faces are barely tested. No measured case had a halogen, a precursor or a large ligand, or was on Mo or a compound.", "A random 75 early fragments were searched again, about three times as hard and from another seed. In rev-vdW-DF2 that found a state over 0.1 eV lower (3% of a mean formation energy) in 6 of them, by at most 0.8 eV. The larger ones among them had had about 50 to 65 starts on PET-MAD, where later ones have 112."], "first_starts_that_became_something_else_on_PET-MAD": {"SiFCH3* + F*": 5, "SiCH3* + 2 F*": 1}, "formation_energy_eV": {"reaction": "CH4(g) + SiH4(g) + 2 HF(g) → SiF2CH3* + 3.5 H2(g)", "rev-vdW-DF2": -3.12, "r²SCAN+rVV10": -3.43, "optB88-vdW": -3.28, "RPBE": -2.23, "range": "1.20 eV, 40% of their mean size (0.31 eV without RPBE)", "signs": "agree"}, "in_rev-vdW-DF2": {"bonded": "Si to 1 Si", "bonds_to_the_slab_Å": {"Si5–Si(s)": [2.36]}, "own_bonds_Å": {"C1–H2": 1.1, "C1–H3": 1.1, "C1–H4": 1.1, "C1–Si5": 1.86, "Si5–F6": 1.62, "Si5–F7": 1.62}, "bader_charge_e": -0.11, "bader_charges_e": {"C1": -0.74, "H2": 0.03, "H3": 0.03, "H4": 0.04, "Si5": 2.29, "F6": -0.88, "F7": -0.87}, "work_function_eV": {"clean": 5.01, "with_it": 4.91}, "largest_move_of_a_slab_atom_Å": 0.09, "wavenumbers_cm-1": "20 37 46 133 138 153 156 224 289 367 672 747 767 806 852 1239 1394 1400 2947 3025 3028", "structure_Å": "C1 0.00 0.00 3.50; H2 1.09 -0.14 3.47; H3 -0.22 1.05 3.26; H4 -0.35 -0.21 4.52; Si5 -0.83 -1.14 2.29; F6 -2.44 -0.95 2.44; F7 -0.55 -2.66 2.74; Si(s) -0.11 -0.86 0.07"}, "run_times": ["a search for a fragment's poses with the learned potential PET-MAD (87 atoms): 682 s on 16 vCPUs (AMD EPYC).", "relaxations with a learned potential, and not DFT (87 atoms): 31 s on one shared H100.", "rev-vdW-DF2 relaxation of a slab, 6 runs (80 to 87 atoms): 40 to 226 s each on 16 vCPUs (AMD EPYC, Intel Xeon).", "rev-vdW-DF2 single point on a slab, with a search for lower electronic states, 3 runs (80 to 87 atoms): 38 to 592 s each on 16 vCPUs (Intel Xeon).", "r²SCAN+rVV10 single point on a slab, with a search for lower electronic states, 2 runs (80 to 87 atoms): 232 to 477 s each on 16 vCPUs (Intel Xeon).", "optB88-vdW single point on a slab, with a search for lower electronic states, 2 runs (80 to 87 atoms): 35 to 106 s each on 16 vCPUs (AMD EPYC, Intel Xeon).", "RPBE single point on a slab, with a search for lower electronic states, 2 runs (80 to 87 atoms): 28 to 111 s each on 16 vCPUs (AMD EPYC, Intel Xeon).", "rev-vdW-DF2 force constants of an adsorbate by finite differences in the DFT code, 2 runs (87 atoms): 323 to 434 s each on 16 vCPUs (AMD EPYC, Intel Xeon)."]}